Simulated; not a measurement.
{"formula": "Na5GaGe2", "space_group": "P2_1/m", "property": "Seebeck coefficient against doping and temperature", "of": {"carriers": "electrons"}, "method": {"name": "Boltzmann equation at a constant relaxation time, on r²SCAN's bands with spin–orbit coupling", "program": "The DFT code and BoltzTraP2 26.3.1", "known_error": "In our tests on 18 doped crystals with gaps under 1 eV in r²SCAN, it missed 76 measured coefficients by 24 μV/K in the median, and nine in ten by under 100. Our checks add no k-points between the lines that a note describes, so a value can occasionally be off by several times what they show, above all where many bands cross near an edge, as in a supercell."}, "notes": ["The undoped values hang on the gap, and the coefficient above all on the assumption that electrons and holes have the same relaxation time. At 300 K they hold only for a perfect crystal, since a real one's defects can outnumber so few carriers.", "Each mass is that of one parabolic band with as many electrons and the same conductivity or Seebeck coefficient. Those are of the electrons alone, and count the undoped crystal's own among them.", "The values without an axis are for grains of all orientations side by side. In so low a symmetry the axes are the conductivity's principal ones, which are found anew at each doping and temperature.", "While one sign of carrier conducts, the coefficient depends on how the relaxation time changes with energy, and not on its length. The second set of values has scattering in proportion to the density of states, which in doped crystals missed measurements by more, nearly always falling short, and sometimes had the wrong sign.", "Doping only moves the Fermi level in the static crystal's bands, which is crude at 10²¹ per cm³. Phonon drag and polarons are left out, and whether the crystal can be so doped or so heated isn't calculated."], "caution": "Some of these results are doubtful; see the notes after them.", "values": {"net_doping_per_cm3": [1e+18, 1e+19, 1e+20, 1e+21], "seebeck_coefficient_microvolt_per_K": {"300 K": [-259, -102, -92, -38], "600 K": [-331, -235, -160, -74], "900 K": [-216, -276, -220, -104]}, "seebeck_coefficient_with_scattering_by_density_of_states_microvolt_per_K": {"300 K": [-208, -55, 72, -13], "600 K": [-276, -121, 20, 1], "900 K": [-214, -174, -37, 14]}, "seebeck_coefficient_by_axis_microvolt_per_K": {"best conducting": {"300 K": [-260, -105, -98, -41], "600 K": [-356, -245, -171, -76], "900 K": [-268, -310, -230, -104]}, "second": {"300 K": [-257, -100, -87, -34], "600 K": [-318, -226, -150, -74], "900 K": [-198, -261, -210, -106]}, "third": {"300 K": [-259, -102, -86, -37], "600 K": [-307, -229, -152, -70], "900 K": [-153, -232, -209, -98]}}, "conductivity_over_relaxation_time_1e18_per_ohm_m_s": {"300 K": [0.17, 1.5, 8.7, 43], "600 K": [0.18, 1.2, 7.3, 40], "900 K": [0.75, 1.1, 6.0, 37]}, "conductivity_over_relaxation_time_by_axis_1e18_per_ohm_m_s": {"best conducting": {"300 K": [0.21, 2.0, 12, 66], "600 K": [0.23, 1.5, 10, 61], "900 K": [0.96, 1.5, 8.5, 56]}, "second": {"300 K": [0.17, 1.5, 8.0, 33], "600 K": [0.18, 1.1, 6.6, 32], "900 K": [0.7, 1.0, 5.3, 31]}, "third": {"300 K": [0.13, 1.2, 6.3, 28], "600 K": [0.14, 0.85, 5.2, 26], "900 K": [0.59, 0.83, 4.2, 24]}}, "undoped_seebeck_coefficient_microvolt_per_K": {"300 K": -506, "600 K": -274, "900 K": -204}, "undoped_seebeck_coefficient_with_scattering_by_density_of_states_microvolt_per_K": {"300 K": -681, "600 K": -328, "900 K": -219}, "undoped_seebeck_coefficient_by_axis_microvolt_per_K": {"best conducting": {"300 K": -585, "600 K": -323, "900 K": -256}, "second": {"300 K": -433, "600 K": -251, "900 K": -185}, "third": {"300 K": -487, "600 K": -226, "900 K": -141}}, "undoped_conductivity_over_relaxation_time_1e18_per_ohm_m_s": {"300 K": 0.0007, "600 K": 0.11, "900 K": 0.72}, "undoped_conductivity_over_relaxation_time_by_axis_1e18_per_ohm_m_s": {"best conducting": {"300 K": 0.00083, "600 K": 0.13, "900 K": 0.92}, "second": {"300 K": 0.00074, "600 K": 0.11, "900 K": 0.68}, "third": {"300 K": 0.00053, "600 K": 0.083, "900 K": 0.57}}, "undoped_carriers_of_each_sign_per_cm3": {"300 K": 3500000000000000.0, "600 K": 7.2e+17, "900 K": 7.6e+18}, "fermi_level_above_the_conduction_band_bottom_eV": {"300 K": [-0.01, 0.09, 0.25, 0.42], "600 K": [-0.08, 0.04, 0.2, 0.41], "900 K": [-0.08, -0.03, 0.14, 0.39]}, "conductivity_mass_in_electron_masses": {"300 K": [0.17, 0.18, 0.32, 0.66], "600 K": [0.22, 0.24, 0.38, 0.71], "900 K": [0.37, 0.38, 0.47, 0.76]}, "seebeck_mass_in_electron_masses": {"300 K": [0.16, 0.17, 0.7, 1.3], "600 K": [0.25, 0.3, 0.72, 1.3], "900 K": [0.55, 0.57, 0.83, 1.3]}, "highest_power_factor_over_relaxation_time_1e10_W_per_m_K2_s": {"300 K": 11, "600 K": 27, "900 K": 44}, "doping_at_that_power_factor_per_cm3": {"300 K": 3e+20, "600 K": 4e+20, "900 K": 5e+20}, "seebeck_coefficient_at_that_power_factor_microvolt_per_K": {"300 K": -75, "600 K": -115, "900 K": -137}, "with_a_coefficient_of_at_least_100_microvolt_per_K": {"highest_power_factor_over_relaxation_time_1e10_W_per_m_K2_s": {"300 K": 1.6}, "doping_at_that_power_factor_per_cm3": {"300 K": 1e+19}, "seebeck_coefficient_at_that_power_factor_microvolt_per_K": {"300 K": -101}}, "gap_of_these_bands_eV": 0.41}, "structure": {"cell": {"a": 5.586, "b": 9.226, "c": 8.24, "beta": 98.03}, "sites": [["Na", "2e", 0.0665, 0.25, 0.4828], ["Na", "4f", 0.1808, 0.573, 0.8853], ["Na", "4f", 0.4052, 0.5768, 0.3108], ["Ga", "2e", 0.3101, 0.25, 0.0947], ["Ge", "2e", 0.07, 0.25, 0.8396], ["Ge", "2e", 0.5398, 0.25, 0.3548]], "relaxed_in": "r²SCAN", "starting_structure": "a calculated one from the Materials Project"}, "ground_state": {"method": "r²SCAN", "program": "dft", "energy_above_hull_meV_per_atom": 0, "magnetic_order": "none"}, "notes_on_the_results": {"notes": ["The undoped crystal's own electrons and holes change the coefficient by 10 μV/K or more up to 10¹⁸ per cm³ at 600 K and up to 10¹⁹ at 900 K, and the second set's often at heavier doping and lower temperature too. Those values hang on the gap, and on giving electrons and holes the same relaxation time. r²SCAN usually makes a gap too narrow. HSE06 gives these bands a gap of 0.38 eV.", "The bands have a gap of 0.41 eV, against a gap of 0.43 eV without spin–orbit coupling.", "Within 0.3 eV of their bottom, the conduction bands have minima at Γ (one valley), at a point near k = (0.36, 0, −0.17) (2 valleys, 0.23 eV higher) and at a point near k = (0, 0.42, 0) (2 valleys, 0.23 eV higher). Here k is in the reciprocal axes of the conventional cell. Valleys with a barrier of under 15 meV between them count as one. Where two bands cross, the interpolation can make the crossing look like a valley.", "The sums count the calculated bands' states within 1.2 eV of the band edges, with BoltzTraP2's limit on the Fermi function's argument (fd._FD_XMAX) set to 60. For the second set, our script finds the mean squared velocity at each energy in bins of 0.005 meV, on up to eight randomly shifted k-meshes.", "BoltzTraP2 interpolated the bands from 1,369 k-points that symmetry leaves distinct, and misses further points near the edges by about 1 meV. The crystal's lattice planes lie up to 9.2 Å apart, so each k-point near a band edge was put on a line of 16 across the zone, at right angles to those planes. As a check, the sums were repeated with lines of half as many, and with a Fourier series that is smoother from one line to the next, each time with other random shifts. That changes the given tables of Seebeck coefficients and conductivities by 5% or less, with a coefficient's size taken as at least 86 μV/K and at most 500.", "The highest power factor is sought among the dopings of 10¹⁷ to 10²¹ per cm³ that give the coefficient the carriers' own sign, and leave the Fermi level within 0.5 eV of the gap. At 300 K its coefficient is under 100 μV/K in size, so the carriers' own conduction of heat would leave a poor thermoelectric.", "The remaining notes are on the crystal's structure and ground state.", "In r²SCAN, a gap as narrow as this crystal's is often half the real one, or less."]}, "run_times": {"this_property": ["r²SCAN+SOC single point with band energies, 4 runs (16 atoms, 48 k-points): from 25 s (bands at 33 k-points) to 3.0 min (bands at 190 k-points) on 16 vCPUs, summing to 6.1 min.", "r²SCAN+SOC single point with band energies, 5 runs (16 atoms, 48 k-points): from 2.3 min (bands at 205 k-points) to 5.2 min (bands at 206 k-points) on 16 vCPUs (Intel Xeon), summing to 20 min.", "BoltzTraP2, band interpolation and Boltzmann transport, 3 runs (16 atoms, 13 bands): from 38 s to 67 s (both of those: 1,369 irreducible k-points) on 4 vCPUs (AMD EPYC), summing to 2.5 min.", "BoltzTraP2, band interpolation and search for valleys (16 atoms, 13 bands, 347 irreducible k-points): 7 s on 4 vCPUs (AMD EPYC).", "Together these used 7.2 vCPU-hours."]}}